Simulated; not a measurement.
{"formula": "RhPtZn4", "space_group": "C2/m", "property": "plasma frequency and Fermi velocity", "method": {"name": "r²SCAN", "program": "The DFT code and BoltzTraP2 26.3.1", "known_error": "In our tests on 28 metals, its plasma frequencies missed the measured ones by 13% in the median and were mostly too high, most of all in the magnets Fe and FeSn, at 1.7 and 2.6 times the measured."}, "notes": ["BoltzTraP2 interpolated the bands from 1842 irreducible k-points. The sums over the Fermi surface are at 300 K, without spin–orbit coupling. The plasma frequency is Drude's, unscreened. All electrons are taken to have one mean free path λ, which isn't calculated. Correlations that make electrons heavier are left out."], "values": {"plasma_frequency_eV": 6.58, "rms_fermi_velocity_1e5_m_per_s": 9.02, "resistivity_times_mean_free_path_1e-16_ohm_m2": 10.7, "lowest_plasma_frequency_eV": 4.87, "highest_plasma_frequency_eV": 7.58, "resistivity_times_mean_free_path_along_best_axis_1e-16_ohm_m2": 8.49, "resistivity_times_mean_free_path_along_worst_axis_1e-16_ohm_m2": 18.2}, "structure": {"cell": {"a": 8.506, "b": 3.632, "c": 5.687, "beta": 109.37}, "sites": [["Rh", "2a", 0, 0, 0], ["Pt", "2c", 0, 0, 0.5], ["Zn", "4i", 0.3369, 0, 0.1636], ["Zn", "4i", 0.3365, 0, 0.6734]], "relaxed_in": "r²SCAN", "starting_structure": "a calculated one from the Alexandria database"}, "ground_state": {"method": "r²SCAN", "program": "dft", "energy_above_hull_meV_per_atom": 44, "magnetic_order": "none"}, "notes_on_the_results": {"notes": ["The plasma frequency is 7.58 eV at 8° from the normal to the bc plane, 6.97 along b and 4.87 at 8° from c, with a root mean square of 6.58. On their own k-mesh, these sums have 0.28 states per eV and atom at the Fermi level.", "The resistivity times λ is 8.49 × 10⁻¹⁶ Ω m² at 8° from the normal to the bc plane, 9.22 along b and 18.2 at 8° from c, with a harmonic mean of 10.7."]}, "run_times": {"this_property": ["r²SCAN single point with band energies (6 atoms, 576 k-points, bands at 262 k-points): 17 s on 4 vCPUs (AMD EPYC).", "r²SCAN single point with band energies, 4 runs (6 atoms, 576 k-points): from 10 s (bands at 320 k-points) to 18 s (bands at 1,842 k-points) on 16 vCPUs (AMD EPYC), summing to 51 s.", "BoltzTraP2, band interpolation and Boltzmann transport, 3 runs (6 atoms, 4 bands): from 10 s (262 irreducible k-points) to 19 s (1,842 irreducible k-points) on 4 vCPUs (Intel Xeon), summing to 39 s.", "Together these used 17 vCPU-minutes."]}}